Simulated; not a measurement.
{"title": "Cl• breaking the Si–O back bond of (*O)₂(*SiCl)SiCl, from the Si side, on Si(100)-(2×1), with one Cl on each dimer atom", "sort": "a radical's attack on a back bond", "process": "chemical etching, by neutral molecules or atoms in a vacuum, with no ions, light or solvent", "equation": "(*O)₂(*SiCl)SiCl + Cl(g) → (*O)(*SiCl)SiCl₂ + *O•", "notation": "A star marks an atom that is bound to the rest of the solid, a dot a dangling bond, and (g) one molecule or atom in the gas.", "surface": "Si(100)-(2×1), with one Cl on each dimer atom. An O atom was put into each of two of the reacting atom's bonds to the solid.", "molecules": ["Cl, chlorine atom"], "series": [{"series": "A radical breaks one of a surface atom's bonds (the etchant: Cl; the surface: Si(100)-(2×1), with one Cl on each dimer atom; the site: 1; the atom's end groups: Cl; the atom's bonds to the solid: 3; the atom that the radical attacks: the reacting one; the O atoms in its back bonds: 2; the kind of bond: one to the solid)", "what_changes": "the bond", "here": "to *O (a back bond)"}, {"series": "A radical breaks one of a surface atom's bonds (the etchant: Cl; the surface: Si(100)-(2×1), with one Cl on each dimer atom; the site: 1; the bond: to *O (a back bond); the atom's end groups: Cl; the atom's bonds to the solid: 3; the atom that the radical attacks: the reacting one)", "what_changes": "the O atoms in its back bonds", "here": "2"}, {"series": "A radical breaks one of a surface atom's bonds (the etchant: X; the surface: Si(100)-(2×1), with one X on each dimer atom; the site: 1; the bond: to *O (a back bond); the atom's end groups: X; the atom's bonds to the solid: 3; the atom that the radical attacks: the reacting one; the O atoms in its back bonds: 2)", "what_changes": "the halogen X", "here": "Cl"}], "method": {"slab": "The slab was cut from the bulk crystal, with 7 atomic layers and an H-capped back. The lowest 2 layers and their H are held. For this record DFT relaxed all but the 32 held atoms of the slab's 82 (Si₅₆H₁₆O₂Cl₈), in a periodic cell of 10.87 by 10.87 Å at 90° (1.18 nm²) that is 27.5 Å high.", "dft": "Plane-wave PAW DFT, with a cutoff of 540 eV (around which the plane waves fade out), a 2×2 mesh of k-points shifted from Γ by 0.5 and 0.5 of a step, Gaussian smearing of 0.01 eV and a dipole correction. Each gas is one molecule in a box, at the same cutoff. Structures were converged on r²SCAN+rVV10's own forces, to 0.03 eV/Å unless a doubt says otherwise, by our optimiser, in which a learned potential only chooses the next point. Each energy is then a single point with a search for lower electronic states, magnetic ones included. The values in HSE06-D3(BJ), rev-vdW-DF2 and RPBE are such single points on r²SCAN+rVV10's structures, and not those methods' own minima or saddles. RPBE has no dispersion term, so can put a state that dispersion binds, as it does a large adsorbed molecule, far too high.", "search": "Paths were searched with the potential PET-MAD (PET-MAD-S 1.6, learned from r²SCAN without spin), with D3(BJ) added. From 2 choices of reacting atoms it relaxed 99 poses with the bonds half made, tried to climb from 7 of them to saddles, and drove the bonds from 10 other starts, and found 14 paths, repeats included. 4 of the lowest paths were then tried in DFT. The record gives one that runs downhill from the gas if there is one, and otherwise the lowest, preferring those without side reactions. Each saddle has a negative curvature in DFT, and was followed down on both sides. A lower path, or another reaction altogether, may exist. Any barrier between the gas and the path's start wasn't searched for in DFT. Beside those counts, a second search from 26 new starts, with another learned potential, offered DFT one further path. Paths that begin after some other reaction were refused. The lowest product was also sought by a second search, from new starts. Products with no other broken bond were also sought from every side of the bond. In a further try DFT led the etchant to the bond along 5 open lines, which PET-MAD had helped to choose. On a line, one of the etchant's atoms was held near points 0.2 Å apart while the rest relaxed roughly, and was then let go. Saddles were sought freely from the humps of any line that ended as asked. Of 5 starts, none gave the step's new bonds with no other change, and 5 took the etchant to another atom or bond.", "clusters": "A value “on a cluster” is the slab's in HSE06-D3(BJ), plus the named method's less HSE06-D3(BJ)'s on H14Cl3O2Si9, which is cut from each structure around the reacting atoms, with H on its 14 cut bonds. A gas is its own cluster. Those runs are the DFT code's, all-electron and scalar-relativistic, with the functionals in x2c-TZVPPall with added diffuse functions, and with no counterpoise correction. Whatever the cluster leaves out, such as most of a molecule's binding by dispersion, stays the hybrid's. As a test of the cut, the change from r²SCAN+rVV10 to HSE06-D3(BJ) in the reaction energy differs by 0.02 eV between cluster and slab, or 1% of that value.", "zero_point_terms": "They are harmonic, from the vibrations of 8 atoms at and around the reacting bonds, with all the others held.", "warnings": "The optimiser's points go through the program's interface for dynamics, which can warn of a trajectory's energy whenever the search jumps to an unrelated structure. A real change of electronic state at a given structure shows against its single point, and is then listed as a doubt."}, "known_errors": ["For five abstractions of H from silanes and germane by H or Br atoms in the gas, whose measured activation energies are 0.03 to 0.22 eV, r²SCAN+rVV10 and HSE06-D3(BJ) gave no barrier, and CCSD(T) on r²SCAN+rVV10's paths was 67% too low, so all missed our mark. The highest step of one atom's removal didn't predict the measured activation energies of eight whole etches of Si and SiO₂, and missed our mark. Three of those, all by halogens or their atoms, had a stage for which no path to a stable product was found, and the other five were off by 0.8 eV on average (about 80%).", "In a random 44 steps with a whole barrier, a harder search from another seed moved that by a mean 0.04 eV (3%), and lowered no highest saddle by over 0.05 eV, but in two it found only a barrier 0.3 or 0.5 eV (5 or 48%) higher. Of eight with a partial or stray path, it lowered one by 1.05 eV (75% of those barriers' mean). Of 11 with no barrier, it gave a saddle in one. ", "Energies are electronic ones, extrapolated to no smearing, with no zero-point, thermal or entropy terms and no spin–orbit coupling. They hold for this slab and coverage, and the slab's size wasn't varied for this case.", "A radical's barrier depends on the side from which it comes, and even a harder search can miss the best side. "], "doubts": ["Semilocal DFT spreads an unpaired electron too widely, which usually lowers a radical's barriers, and can remove them.", "Spin–orbit coupling is left out. It lowers a free halogen atom more than a bound one, so energies from the gas are too low, slightly for Cl and most for I.", "Some of these results are doubtful; see the notes after them."], "reacting_bonds": {"mechanism_searched": "The radical binds to the reacting Si atom, and the bond parts. An attack on the bond's other atom is another step.", "site_and_mechanism": "directly", "bonds_to_form": ["Si49–Cl83"], "bonds_to_break": ["Si49–O81"]}, "outcome": "One saddle was found on the path. ", "values": [{"quantity": "barrier, for a later part of the step, with further reactions", "definition": "The energy of the saddle less that of the path's start. It isn't that of the equation as written, since other bonds have changed too (in the saddle, Si56–O81 formed).", "eV": {"r²SCAN+rVV10": 0.23, "HSE06-D3(BJ)": 0.08, "rev-vdW-DF2": 0.23, "RPBE": 0.24, "ωB97M-V on a cluster": null}, "agreement": "The slab's 3 methods with dispersion span 0.15 eV, or 65% of r²SCAN+rVV10's value.", "zero_point_term_to_add_eV": {"r²SCAN+rVV10": -0.03}}, {"quantity": "saddle's energy from the gas, for a later part of the step, with further reactions", "definition": "The energy of the saddle less that of the reactants apart. It's negative where the saddle lies below the gas's level. It isn't that of the equation as written, since other bonds have changed too (in the saddle, Si56–O81 formed).", "eV": {"r²SCAN+rVV10": -0.78, "HSE06-D3(BJ)": -0.55, "rev-vdW-DF2": -0.98, "RPBE": -0.24, "ωB97M-V on a cluster": -0.49}, "agreement": "The slab's 3 methods with dispersion agree on the sign, and span 0.43 eV, or 55% of r²SCAN+rVV10's value. RPBE, without dispersion, has the same sign as r²SCAN+rVV10.", "zero_point_term_to_add_eV": {"r²SCAN+rVV10": -0.02}}, {"quantity": "reverse barrier, for a part of the step, with further reactions", "definition": "The energy of the saddle less that of the path's end. It isn't that of the equation as written, since other bonds have changed too (in the saddle, Si56–O81 formed; in the path's end, Si56–O81 formed, and Si48–Si56 parted).", "eV": {"r²SCAN+rVV10": 1.25, "HSE06-D3(BJ)": 1.33, "rev-vdW-DF2": 1.04, "RPBE": 1.11, "ωB97M-V on a cluster": 1.42}, "agreement": "The slab's 3 methods with dispersion span 0.29 eV, or 23% of r²SCAN+rVV10's value.", "zero_point_term_to_add_eV": {"r²SCAN+rVV10": -0.05}}, {"quantity": "adsorption energy", "definition": "The energy of the adsorbed complex less that of the reactants apart. It's negative where the gas binds, before it reacts. Only places near the reacting sites were searched.", "eV": {"r²SCAN+rVV10": -0.31, "HSE06-D3(BJ)": -0.21, "rev-vdW-DF2": -0.44, "RPBE": -0.09, "ωB97M-V on a cluster": -0.18}, "agreement": "The slab's 3 methods with dispersion agree on the sign, and span 0.23 eV, or 74% of r²SCAN+rVV10's value. RPBE, without dispersion, has the same sign as r²SCAN+rVV10.", "zero_point_term_to_add_eV": {"r²SCAN+rVV10": 0.01}}, {"quantity": "reaction energy, with further reactions", "definition": "The energy of the path's end less that of the reactants apart. It's negative where the step releases energy. The product is the minimum in which this path ends, and may not be the lowest. It isn't that of the equation as written, since other bonds have changed too (in the path's end, Si56–O81 formed, and Si48–Si56 parted).", "eV": {"r²SCAN+rVV10": -2.03, "HSE06-D3(BJ)": -1.88, "rev-vdW-DF2": -2.02, "RPBE": -1.35, "ωB97M-V on a cluster": -1.91}, "agreement": "The slab's 3 methods with dispersion agree on the sign, and span 0.15 eV, or 7% of r²SCAN+rVV10's value. RPBE, without dispersion, has the same sign as r²SCAN+rVV10.", "zero_point_term_to_add_eV": {"r²SCAN+rVV10": 0.02}}], "notes": ["No rate is given, since the barrier or the vibrations that were calculated don't support one.", "ωB97M-V on a cluster gave no energy for the path's start. A closed shell or a doublet on the cluster can't stand for the slab's spin."], "states": {"about": "All of these are r²SCAN+rVV10's, unless a key names another method. An atom's number is its place in the cell, and a bonded neighbour is any atom within about 1.3 times the sum of the covalent radii, which at a saddle can be a mere contact. Energies count from the surface before the step, with any arriving gas far away. An imaginary wavenumber is from DFT's curvature along a direction that the optimiser's model gave, so its size is a lower limit. Bader's charges are left out where their basins were doubtful, and on a slab with covalent bonds between like atoms, where their signs can mislead. Löwdin's are on another scale, and are too positive by the electrons that their orbitals miss, as their mean shows. Atoms' moments are Hirshfeld's. A slab's gap and edges are those of the whole thin slab at its k-points, surface states and underside included, so they aren't the material's own. Those points omit Γ, so they can overstate even the slab's gap, and serve only to compare states. The dipole is the whole cell's, and is positive where its positive end is on top.", "in_order": [{"state": "the surface before the step", "is": "a minimum", "lengths_Å": {"Si49–O81": 1.61}, "bonded_neighbours_Å": {"Si49": "O81 1.61, O82 1.61, Cl73 2.02, Si52 2.40", "O81": "Si49 1.61, Si48 1.65"}, "loewdin_charges_e": {"Si49": 1.3, "O81": -0.79, "mean of all atoms": 0.05}, "gap_eV": {"r²SCAN+rVV10": 1.58, "HSE06-D3(BJ)": 2.06}, "band_edges_from_the_vacuum_eV": {"r²SCAN+rVV10": {"highest_filled": -6.2, "lowest_empty": -4.62}, "HSE06-D3(BJ)": {"highest_filled": -6.56, "lowest_empty": -4.5}}, "dipole_e_Å": -0.69, "angles_deg": {"Si49–O81–Si48": 140}}, {"state": "the arriving gas", "is": "an atom of Cl", "bonded_neighbours_Å": {"Cl83": "none"}, "loewdin_charges_e": {"Cl83": 0.01, "mean of all atoms": 0.01}, "moments_muB": {"molecule": 1.0, "Cl83": 1.0}}, {"state": "the adsorbed complex", "is": "a minimum off the path, the lowest that was found with the gas whole, which may lie at another site", "energy_eV": -0.31, "lengths_Å": {"Cl83–Cl74": 2.81, "Cl83–Cl75": 3.5}, "bonded_neighbours_Å": {"Cl74": "Si50 2.07", "Cl75": "Si51 2.05", "Cl83": "none"}, "loewdin_charges_e": {"Cl74": -0.1, "Cl75": -0.16, "Cl83": -0.21, "mean of all atoms": 0.05}, "moments_muB": {"cell": 1.0, "Cl83": 0.73, "Cl74": 0.11}, "gap_eV": {"r²SCAN+rVV10": 0.27, "HSE06-D3(BJ)": 0.75}, "dipole_e_Å": -0.98}, {"state": "the path's start", "is": "a minimum", "energy_eV": -1.01, "lengths_Å": {"Si49–Cl83": 2.05, "Si49–O81": 1.69}, "bonded_neighbours_Å": {"Si49": "O82 1.66, O81 1.69, Cl83 2.05, Cl73 2.36, Si52 2.41", "O81": "Si48 1.61, Si49 1.69", "Cl83": "Si49 2.05"}, "loewdin_charges_e": {"Si49": 1.23, "O81": -0.78, "Cl83": -0.22, "mean of all atoms": 0.05}, "gap_eV": {"r²SCAN+rVV10": 0.0, "HSE06-D3(BJ)": 0.0}, "dipole_e_Å": -0.94}, {"state": "the saddle", "is": "a saddle", "energy_eV": -0.78, "lengths_Å": {"Si49–Cl83": 2.06, "Si49–O81": 1.81}, "angles_deg": {"O81–Si49–Cl83": 90}, "imaginary_wavenumber_per_cm": 154, "bonded_neighbours_Å": {"Si49": "O82 1.67, O81 1.81, Cl83 2.06, Cl73 2.27, Si52 2.40", "O81": "Si48 1.66, Si49 1.81, Si56 2.17", "Cl83": "Si49 2.06"}, "loewdin_charges_e": {"Si49": 1.17, "O81": -0.74, "Cl83": -0.21, "mean of all atoms": 0.05}, "moments_muB": {"cell": 1.0, "Si48": 0.19, "Si56": 0.15, "Si47": 0.13}, "gap_eV": {"r²SCAN+rVV10": 0.39, "HSE06-D3(BJ)": 0.78}, "dipole_e_Å": -0.85, "other_bonds_since_the_reactants": "Si56–O81 formed"}, {"state": "the path's end", "is": "a minimum", "energy_eV": -2.03, "lengths_Å": {"Si49–Cl83": 2.03, "Si49–O81": 3.67}, "bonded_neighbours_Å": {"Si49": "O82 1.64, Cl83 2.03, Cl73 2.04, Si52 2.35", "O81": "Si56 1.64, Si48 1.64", "Cl83": "Si49 2.03"}, "loewdin_charges_e": {"Si49": 1.09, "O81": -0.76, "Cl83": -0.18, "mean of all atoms": 0.05}, "moments_muB": {"cell": 1.0, "Si48": 0.48}, "gap_eV": {"r²SCAN+rVV10": 0.99, "HSE06-D3(BJ)": 1.36}, "dipole_e_Å": -0.63, "other_bonds_since_the_reactants": "Si56–O81 formed, and Si48–Si56 parted"}]}, "structures": {"about": "Positions in Å of the reacting groups and the atoms that hold them, with the vacuum along +z. The minima and saddles are r²SCAN+rVV10's. The slab is periodic in its plane, so two bonded atoms may be printed a cell apart.", "the path's start": "Si48 1.28 3.84 13.72; Si49 3.43 4.81 15.87; Si52 4.98 3.11 15.13; Si56 0.36 2.01 14.90; Cl73 5.45 5.42 16.91; O81 2.04 4.30 15.05; O82 3.42 6.25 15.03; Cl83 2.56 4.78 17.73", "the saddle": "Si48 1.28 3.86 13.53; Si49 3.30 4.61 15.82; Si52 4.96 3.03 15.09; Si56 0.51 2.11 15.00; Cl73 5.14 5.50 16.82; O81 1.84 3.82 15.08; O82 3.14 5.86 14.72; Cl83 2.33 4.70 17.63", "the path's end": "Si48 1.46 4.24 13.50; Si49 4.00 4.65 16.16; Si52 5.20 2.96 15.05; Si56 0.38 2.01 15.22; Cl73 5.34 5.34 17.54; O81 0.77 3.55 14.82; O82 3.52 5.81 15.10; Cl83 2.42 4.06 17.28"}, "notes_on_the_results": {"doubts": ["By the path's end, Si56–O81 formed, and Si48–Si56 parted too. The equation doesn't show that, and the energies include it.", "Another proposed path, which might be lower, came to nothing in DFT. The etchant had already reacted where the path began.", "In the path's start the total moment doesn't fit the number of electrons, since levels are partly filled over the k-points. That is no true spin state of one reacting site.", "The program warned of the electronic state or energy of the saddle (changed spin)."]}, "run_times": ["relaxations with the learned potential PET-MAD and D3(BJ) (82 atoms): 102 s on 8 vCPUs (AMD EPYC).", "r²SCAN+rVV10 relaxation, with the learned potential PET-MAD choosing the steps, 7 runs (82 to 83 atoms): 53 to 972 s each on 16 vCPUs (AMD EPYC, AMD EPYC 9755, Intel Xeon).", "r²SCAN+rVV10 single point, with a search for lower electronic states, 10 runs (82 to 83 atoms): 64 to 492 s each on 16 vCPUs (AMD EPYC, AMD EPYC 9755, Intel Xeon, Intel Xeon 6975P-C).", "search for the step's paths with the learned potential PET-MAD and D3(BJ) (83 atoms): 2,537 s on 16 vCPUs (AMD EPYC).", "starts for a second search with the learned potential PET-MAD and D3(BJ) (83 atoms): 156 s on 8 vCPUs (Intel Xeon).", "searches for saddles and their ends with a learned potential, and not DFT (83 atoms): 147 s on one shared H100.", "single points on a second search's paths with the learned potential PET-MAD and D3(BJ) (83 atoms): 40 s on 4 vCPUs (AMD EPYC).", "r²SCAN+rVV10 relaxation of a molecule in the DFT code, with the learned potential PET-MAD choosing the steps (1 atoms): 320 s on 8 vCPUs (Intel Xeon).", "r²SCAN+rVV10 single point of a molecule in the DFT code, with a search for lower electronic states (1 atoms): 499 s on 8 vCPUs (Intel Xeon).", "r²SCAN+rVV10 search for saddles and their ends in the DFT code, with the learned potential PET-MAD choosing the steps (83 atoms): 7,042 s on 16 vCPUs (Intel Xeon).", "search for the lowest product with the learned potential PET-MAD and D3(BJ) (83 atoms): 270 s on 16 vCPUs (AMD EPYC).", "first guesses at the step's saddles with the learned potential PET-MAD and D3(BJ) (83 atoms): 213 s on 16 vCPUs (AMD EPYC).", "relaxations with a learned potential, and not DFT (83 atoms): 60 s on one shared H100.", "checks of the proposed structures with the learned potential PET-MAD and D3(BJ) (83 atoms): 21 s on 8 vCPUs (AMD EPYC).", "rev-vdW-DF2 single point of a molecule in the DFT code, with a search for lower electronic states (1 atoms): 157 s on 8 vCPUs (Intel Xeon).", "RPBE single point of a molecule in the DFT code, with a search for lower electronic states (1 atoms): 74 s on 8 vCPUs (Intel Xeon).", "HSE06-D3(BJ) single point of a molecule in the DFT code, with a search for lower electronic states (1 atoms): 78 s on 8 vCPUs (Intel Xeon).", "rev-vdW-DF2 single point, with a search for lower electronic states, 2 runs (82 to 83 atoms): 68 to 76 s each on 16 vCPUs (AMD EPYC, Intel Xeon 6975P-C).", "RPBE single point, with a search for lower electronic states, 2 runs (82 to 83 atoms): 32 to 239 s each on 16 vCPUs (AMD EPYC, Intel Xeon).", "HSE06-D3(BJ) single point, with a search for lower electronic states, 2 runs (82 to 83 atoms): 16 to 23 s each on one H100.", "rev-vdW-DF2 single points on 3 structures in the DFT code, with a search for lower electronic states (83 atoms): 576 s on 16 vCPUs (Intel Xeon).", "RPBE single points on 3 structures in the DFT code, with a search for lower electronic states (83 atoms): 296 s on 16 vCPUs (AMD EPYC).", "HSE06-D3(BJ) single points on 3 structures in the DFT code, with a search for lower electronic states (83 atoms): 51 s on one H100.", "r²SCAN+rVV10 force constants by finite differences in the DFT code, 5 runs (82 to 83 atoms): 623 to 2,143 s each on 16 vCPUs (AMD EPYC 9755, Intel Xeon 6975P-C).", "r²SCAN+rVV10 force constants by finite differences in the DFT code (1 atoms): 235 s on 8 vCPUs (Intel Xeon).", "search for open lines to the bond with the learned potential PET-MAD and D3(BJ) (83 atoms): 725 s on 16 vCPUs (Intel Xeon).", "r²SCAN+rVV10 search for a direct attack in the DFT code, with the learned potential PET-MAD choosing the steps, 5 runs (83 atoms): 1,185 to 1,805 s each on 16 vCPUs (AMD EPYC, Intel Xeon).", "search for an intact product with the learned potential PET-MAD and D3(BJ) (83 atoms): 371 s on 16 vCPUs (AMD EPYC).", "single points of a molecule or a capped cluster in HSE06-D3(BJ), ωB97M-V, r²SCAN+rVV10, in a triple-zeta basis, in the DFT code, 5 runs (1 to 28 atoms): 4 to 405 s each on 8 vCPUs (AMD EPYC)."]}